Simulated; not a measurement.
{"fragment": "MoI4", "formula": "MoI4", "covered_by": "Si*, 21 in the cell, or 16.9 a nm²", "face": "tetragonal MoSi₂(112)", "about": "Part of a network of reactions for the thermal atomic layer deposition of MoSi2 on itself. The slab was cut from the crystal at rev-vdW-DF2's lattice (a = 3.215, c = 7.867 Å), and is 8.3 Å thick, with its lowest 57% of atoms held and Si outermost. In rev-vdW-DF2 it had the lowest surface energy of 19 endings of 9 low-index faces that aren't polar, each in its smallest cell, at chemical potentials midway between those of the film's equilibria with its two neighbouring solids. In rev-vdW-DF2's tests of this slab with Cl, CO and an adatom, a finer k-mesh than the energies' moved an energy of adsorption by up to 0.02 eV (1.8%), a wider cell (where the site was the same) by 0.03 eV (2.3%), and more held layers by 0.09 eV (7.4%), where the percentages are of those energies' mean size. Its outer atoms shift off their symmetric places, in patterns that lie within 0.02 eV a cell of one another. The film is taken to be this form of the crystal, though it may grow in another, or be amorphous.", "method": "Plane-wave PAW DFT in our DFT code. rev-vdW-DF2 made the structures and vibrations, from starts that learned potentials proposed, and r²SCAN+rVV10, optB88-vdW and RPBE are single points on those structures. optB88-vdW is close kin to rev-vdW-DF2, so their agreement shows little. RPBE has no dispersion, so it binds large fragments too weakly, to the slab and to each other. A star marks what is adsorbed. Energies are electronic, with no zero-point energy unless they say so. PET-MAD ran with D3 dispersion. The slab is Mo24Si60, with its lowest 48 atoms held, in a cell of 1.24 nm² by 27.5 Å, with a dipole correction. Its k-mesh is 2×2 shifted for structures and 3×3 for energies, which are extrapolated from a Gaussian smearing of 0.2 eV. Each energy had a search for lower electronic states. rev-vdW-DF2's also tested for a magnet, and the other methods have spin only where it found one. In a bond or a structure the slab's atoms are marked (s) and the layer's (l), and z is from the slab's highest atom under the layer alone. Atoms count as bonded within 1.22 times the sum of their covalent radii plus 0.1 Å, and hollows of different stacking aren't told apart. Wavenumbers are with the slab held still, so by the reduced mass the stretch of a bond to one of its atoms is too low, by up to about half where that atom is much the lighter. The layer is held still too, so the stretch of a heavy atom's bond to one of its light atoms can be several times too low. The layer serves as the surface. Its atoms stay near their places in the lowest arrangement found in which all touch the slab, and none of the slab's moves by over about 1.8 Å. Each energy is taken against that layer alone. Whatever the equation names is added to the whole layer. Whether such a layer would form, or last at a process's temperature, isn't tested here.", "the_layer_alone_in_rev-vdW-DF2": {"copies_by_their_bonds": {"Si to 1 Si": 10, "Si to 1 Mo and 2 Si": 5, "Si to 1 Mo and 3 Si": 2, "no bond to the slab": 2, "Si to 1 Mo and 1 Si": 1, "Si to 1 Mo and 4 Si": 1}, "contacts_of_bonding_length_between_copies": {"Si–Si": 33}, "it_rebuilds_the_face": "It moves atoms of the slab by up to about 1.6 Å."}, "known_errors": ["Against 9 binding energies of H, O and small molecules on Ru, Rh and Ir, derived from measurements, the mean absolute error was 0.33 eV (29% of the mean size) in rev-vdW-DF2, 0.49 (43%) in r²SCAN+rVV10, 0.33 (29%) in optB88-vdW and 0.29 (25%) in RPBE. In rev-vdW-DF2, all of them were too strong. RPBE's error is mostly that of NH₃ and two alkanes, which it binds too weakly or not at all. In rev-vdW-DF2, 7 differences between them of over 0.2 eV (0.61 on average) were 25% off, and 100% had the right sign. So rev-vdW-DF2 missed our pass mark (0.2 eV and 25%, with differences under 50% off and 85% right in sign). Trends between faces are barely tested. No measured case had a halogen, a precursor or a large ligand, or was on Mo or a compound.", "In all 26 whole reactions that were checked against tabulated enthalpies (of metal halides, carbonyls and RuO₄), all four methods put the way from the gaseous precursor to the film too far uphill, by a mean 1.6 to 1.9 eV a molecule (47% to 57% of the mean size). Their spread doesn't show this error, and how it's shared among the steps is unknown.", "That check is of clean faces. Among spectators only two values were checked, water's binding among O on Ru and CO's barrier to burning among O on Rh (with 0.44 of a layer, against the measured 0.5), and the mean absolute error was 0.18 eV (20% of the mean size) in rev-vdW-DF2, 0.33 (37%) in r²SCAN+rVV10, 0.18 (21%) in optB88-vdW and 0.27 (30%) in RPBE. These are too few for a pass.", "A lower arrangement may exist. A fragment that is no step's reactant has seldom had such a start.", "Of 161 random states and tops on covered faces, a search twice as long from another seed found one lower by over 0.1 eV for 29 (18%), by 1.12 eV at most, and only a higher one for 25. It found one for 1 of the 2 that had none.", "In 14 random cases with no spin in the narrower cells, VASP's r²SCAN+rVV10 gave the saddles' heights over their two ends within 0.008 eV of this program's on average (1.0% of their mean size), and 0.04 eV at worst."], "search": "The learned potential PET-MAD relaxed 112 starts, and then 96 changes to the lowest. The starts brought the free molecule down onto the layer, and as that could bond its centre to the surface, 72 more were docked. Another learned potential relaxed the lowest again, with more starts. DFT relaxed 2 of the proposed structures.", "reaction": "MoI4(g) → MoI4*", "its_energy_eV": {"covered": {"rev-vdW-DF2": -3.55, "r²SCAN+rVV10": -3.66, "optB88-vdW": -3.5, "RPBE": -1.37, "range": "2.29 eV, 76% of their mean size (0.16 eV without RPBE)", "signs": "agree"}}, "in_rev-vdW-DF2": {"bonded": "Mo to 3 Si; I to 1 Si; I to 2 Si", "bonds_to_the_slab_Å": {"Mo1–Si(l)": [2.48, 2.48, 2.65], "I2–Si(l)": [2.8], "I3–Si(l)": [2.66, 3.0]}, "own_bonds_Å": {"Mo1–I2": 2.88, "Mo1–I3": 2.88, "Mo1–I4": 2.77, "Mo1–I5": 2.79}, "bader_charge_e": -0.74, "bader_charges_e": {"Mo1": 0.66, "I2": -0.34, "I3": -0.3, "I4": -0.39, "I5": -0.37}, "work_function_eV": {"the_layer_alone": 4.59, "with_it": 5.02}, "moment_of_the_cell_μB": 1.36, "wavenumbers_cm-1": "32 37 39 41 60 71 73 82 85 99 102 121 171 194 208", "structure_Å": "Mo1 0.00 0.00 3.32; I2 0.77 2.61 4.28; I3 -0.50 -2.83 3.51; I4 -2.53 0.50 4.32; I5 1.93 -0.88 5.14; Si(l) -0.39 1.94 1.83; Si(l) -1.15 -0.30 0.95; Si(l) 2.03 0.07 1.90; Si(l) -2.66 -3.20 2.01; Si(l) 1.72 -3.86 1.77"}, "notes": ["So that value says nothing of the layer's effect, and isn't given."], "doubts": ["Some of these results are doubtful; see the notes after them."], "notes_on_the_results": {"doubts": ["MoI4* moves distant atoms of the slab or the layer by up to 0.57 Å, so its energy may include a change of the face itself."]}, "run_times": ["a search for a fragment's layers with the learned potential PET-MAD (113 atoms): 2,237 s on 16 vCPUs (AMD EPYC).", "anneals by molecular dynamics, and relaxations with a learned potential, and not DFT (105 atoms): 147 s on one shared H100.", "relaxations with a learned potential, and not DFT, 2 runs (105 to 110 atoms): 1 to 27 s each on one shared H100.", "rev-vdW-DF2 relaxation of a slab in our DFT code, 7 runs (105 to 110 atoms): 83 to 310 s each on 16 vCPUs (AMD EPYC, Intel Xeon).", "rev-vdW-DF2 single point on a slab in our DFT code, with a search for lower electronic states, 5 runs (105 atoms): 18 to 489 s each on 16 vCPUs (AMD EPYC, Intel Xeon).", "a search for a fragment's poses with the learned potential PET-MAD (110 atoms): 1,048 s on 16 vCPUs (Intel Xeon).", "r²SCAN+rVV10 single point on a slab in our DFT code, with a search for lower electronic states, 2 runs (105 atoms): 112 to 304 s each on 16 vCPUs (AMD EPYC, Intel Xeon).", "optB88-vdW single point on a slab in our DFT code, with a search for lower electronic states, 2 runs (105 atoms): 37 to 40 s each on 16 vCPUs (AMD EPYC).", "RPBE single point on a slab in our DFT code, with a search for lower electronic states, 2 runs (105 atoms): 24 to 45 s each on 16 vCPUs (AMD EPYC, Intel Xeon).", "rev-vdW-DF2 single point on a slab in our DFT code, with a search for lower electronic states (110 atoms): 334 s on 32 vCPUs (AMD EPYC).", "rev-vdW-DF2 force constants of an adsorbate by finite differences in our DFT code (110 atoms): 1,423 s on 16 vCPUs (Intel Xeon).", "r²SCAN+rVV10 single point on a slab in our DFT code, with a search for lower electronic states (110 atoms): 389 s on 32 vCPUs (Intel Xeon).", "optB88-vdW single point on a slab in our DFT code, with a search for lower electronic states (110 atoms): 234 s on 32 vCPUs (AMD EPYC).", "RPBE single point on a slab in our DFT code, with a search for lower electronic states (110 atoms): 84 s on 32 vCPUs (AMD EPYC)."]}